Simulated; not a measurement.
{"formula": "VSbS3", "space_group": "Pnma", "property": "effective masses", "method": {"name": "r²SCAN+rVV10 without spin–orbit coupling or phonons, as the bare bands' conductivity masses, averaged over each edge's carriers at 300 K", "program": "The DFT code and BoltzTraP2 26.3.1", "known_error": "We have no test on magnets, whose masses depend strongly on the functional."}, "notes": ["A carrier's mass is the harmonic mean over directions.", "The distance to the next band is the least at one k-point, among the states within 0.1 eV of the edge.", "A density-of-states mass is that of one band with both spins which would hold as many carriers.", "The moments are held in their order, which a real crystal may have lost at 300 K. Another order, even of nearly the same energy, can halve or double a heavy mass.", "The remaining notes are on the crystal's structure and ground state.", "Without a U, the gap in r²SCAN+rVV10 of a compound with moments on an open d shell can be several times too narrow.", "r²SCAN+rVV10 can choose the wrong magnetic order, or give one to a crystal that really has none."], "caution": "Some of these results are doubtful; see the notes after them.", "values": {"electron_mass_mₑ": 2.3, "electron_masses_by_direction_mₑ": {"along b": 2.0, "along c": 2.3, "along a": 2.9}, "electron_density_of_states_mass_mₑ": 2.4, "effective_density_of_conduction_states_at_300_K_per_cm3": 9.2e+19, "conduction_bottom_at": "Γ", "distance_to_the_next_conduction_band_of_its_spin_eV": 0.0, "distance_to_the_conduction_bottom_of_the_other_spin_eV": 0.15, "hole_mass_mₑ": 0.97, "hole_masses_by_direction_mₑ": {"along c": 0.64, "along b": 1.1, "along a": 1.6}, "hole_density_of_states_mass_mₑ": 0.55, "effective_density_of_valence_states_at_300_K_per_cm3": 1e+19, "valence_top_at": "Γ", "distance_to_the_next_valence_band_of_its_spin_eV": 0.16, "distance_to_the_valence_top_of_the_other_spin_eV": 0.75}, "structure": {"cell": {"a": 8.423, "b": 3.649, "c": 13.388}, "sites": [["V", "4c", 0.1339, 0.25, 0.0393], ["Sb", "4c", 0.0236, 0.25, 0.6518], ["S", "4c", 0.0134, 0.25, 0.8862], ["S", "4c", 0.175, 0.25, 0.4904], ["S", "4c", 0.285, 0.25, 0.2016]], "relaxed_in": "r²SCAN+rVV10", "starting_structure": "a calculated one from the Alexandria database"}, "ground_state": {"method": "r²SCAN+rVV10", "program": "dft", "energy_above_hull_meV_per_atom": 0, "magnetic_order": "ferromagnetic"}, "notes_on_the_results": {"notes": ["The gap of these bands, 0.56 eV, is well under HSE06's, 1.28, but HSE06 can overstate the gaps of such compounds, so either may be the nearer.", "The real crystal may be a metal, without these band edges."]}, "run_times": {"this_property": ["r²SCAN+rVV10 single point with band energies, 7 runs (20 atoms, 112 k-points, spin-polarised): from 12 s (bands at 1 k-point) to 75 s (bands at 320 k-points) on 16 vCPUs (AMD EPYC), summing to 4.4 min.", "BoltzTraP2, band interpolation and Boltzmann transport (20 atoms, 14 bands, 467 irreducible k-points): 20 s on 4 vCPUs (AMD EPYC).", "Together these used 72 vCPU-minutes."]}}